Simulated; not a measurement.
{"molecule": "SiH3(OMe)", "what": "How methoxysilane ionises, takes up an electron and breaks into ions, in the gas", "formula": "CH6OSi", "ligands": {"OMe": "methoxo"}, "about": "Each species is calculated as one molecule in vacuum, in its lowest form found. Molecules are chosen to fill series, and some have never been made.", "series": ["The ions of MH3(OMe), in the gas", "The ions of Si(OMe)X3, in the gas", "The ions of SiH3X, in the gas", "The ions of SiHₙ(OMe), in the gas", "The ions of SiH₄₋ₙ(OMe)ₙ, in the gas", "Ions by the loss of H from MH3(OMe), in the gas", "Ions by the loss of X from Si(OMe)X3, in the gas", "Ions by the loss of H from SiH3X, in the gas", "Ions by the loss of H from SiHₙ(OMe), in the gas", "Ions by the loss of H from SiH₄₋ₙ(OMe)ₙ, in the gas", "Ions by the loss of OMe from MH3(OMe), in the gas", "Ions by the loss of OMe from Si(OMe)X3, in the gas", "Ions by the loss of X from SiH3X, in the gas", "Ions by the loss of OMe from SiHₙ(OMe), in the gas", "Ions by the loss of OMe from SiH₄₋ₙ(OMe)ₙ, in the gas"], "method": {"program": "PySCF 2.15.1, with density fitting. Our own code converges most of its orbitals, by direct minimisation, moves the atoms, and does some of its sums in a faster order.", "structures": "Relaxed in ωB97X-D3(BJ) and def2-TZVP (def2-SVP on C and H past 12 atoms), with core potentials beyond Kr, and with diffuse s and p functions for an anion. Differences of its forces gave the harmonic vibrations. Hirshfeld's charges and spins rest on spherical, spin-restricted Hartree–Fock atoms in their ground configurations, with fractional fillings.", "search": "A neutral's shapes, conformers and spins were searched with the learned potential OrbMol-v2, and then with DFT. Each ion was relaxed in its likely spins, first in def2-SVP, from the neutral's structure, from forms that the potential proposed and, with up to 8 atoms, from stretched and bent ones. It's the lowest form that any start reached, even if its bonds changed. Other isomers weren't searched for, and may lie lower.", "energies": "Differences of single points on those structures, with all electrons and scalar relativity (X2C), in x2c-TZVPPall with diffuse s, p and d functions (on H, x2c-TZVPall with a diffuse s). Each electronic state is the lowest found in ωB97X-D3(BJ), and the other methods start from it. Open shells are unrestricted, and so is a singlet where that was found to lower it. The main method is ωB97M-V, whose VV10 term is added after convergence, and B2GP-PLYP is a double hybrid. Each species has the spin that is lowest in ωB97M-V, unless all three other functionals put another lower. PBE0, and r²SCAN more so, tend to spread a hole or an extra electron too widely, which makes such ions too stable. An anion counts only if it holds its electron, in ωB97M-V and at its own structure, since the energy of one that doesn't depends on the basis.", "CCSD(T)": "On BHandHLYP's determinant of the same state, in x2c-QZVPPall with diffuse s to f functions (on H, x2c-TZVPPall with diffuse s and p). The empty orbitals are cut to the natural ones with fillings over about 10⁻⁴, and MP2 adds the rest. The valence is correlated, with the outer core of groups 1 to 12 and the filled d shell of groups 13 and 14. It isn't extrapolated to a complete basis.", "shared_terms": "Every method's value includes the same spin–orbit shift, from two-component X2C with Boettger's screening, in a split-valence basis, with 30% exact and 70% non-collinear Slater exchange, whose spin part is scaled where a transition metal's spin would otherwise change. In tests that scaling itself lowered a state by up to 0.14 eV (2% of an ionisation energy), and which states had it isn't recorded. The shift can also miss much of a degenerate level's lowering, which matters most in small radicals of heavy metals. Adiabatic values and thresholds are for 0 K, with the same unscaled zero-point energies. Vertical ones have none. An affinity is positive where the anion lies below the neutral.", "neutrals_whose_search_was_refined_in_PBE0-D3(BJ)_in_dft": ["SiH3(OMe)", "SiH2(OMe)", "SiH3", "OCH3"]}, "checks_against_measurements": ["On 58 measured vertical ionisation energies of main-group molecules (all closed-shell, and mostly halides, hydrides and organics), ωB97M-V is off by a mean of 0.14 eV (1.3%), which passes the limit of 3% that was set beforehand, as do its trends. It had no case like this one, so this counts as unchecked.", "On 34 measured adiabatic ionisation energies of main-group molecules (mostly small hydrides, halides and alkyls, and none of Ga, In, Sn or Zn), ωB97M-V is off by a mean of 0.16 eV (1.6%), which passes the limit of 3% that was set beforehand, as do its trends. It had no case like this one, so this counts as unchecked.", "On 16 measured thresholds of dissociative ionisation (of halomethanes, three hydrides and three carbonyls), ωB97M-V is off by a mean of 0.25 eV (2.1%), which passes the limit of 3% that was set beforehand, as do its trends. It had no case like this one, so this counts as unchecked.", "Vertical affinities and the other thresholds have no check of their own."], "check_of_the_search": "120 of these molecules, of up to 25 atoms, were drawn at random and calculated again from other starts, with twice the search. Of 63 main-group ones, 59 kept their ionisation energies and adiabatic affinity within 0.05 eV (about 0.5% of an ionisation energy), and in 1 a value changed by over 0.2 eV or only one search found the ion. Of 57 with a transition metal, 54 kept their ionisation energies and adiabatic affinity within 0.05 eV (about 0.5% of an ionisation energy), and in none a value changed by over 0.2 eV or only one search found the ion.", "check_in_a_second_code": "Psi4 1.11 repeated ωB97M-V's single points for 56 small molecules drawn at random, from its own first guess and with no search for the electronic state. Of 99 adiabatic ionisation energies and affinities, 88 agree within 0.02 eV (about 0.2% of an ionisation energy, or 1% of an affinity), and 9 differ by over 0.1 eV. In 8 of those Psi4's total energies are the higher, as they would be if it stopped in a higher state. The median difference is 0.3 meV. ", "ionisation": {"vertical_ionisation_energy": {"eV": {"ωB97M-V": 10.65, "PBE0-D3(BJ)": 10.42, "r²SCAN-D4": 10.26, "B2GP-PLYP-D3(BJ)": 10.8, "CCSD(T)": 10.87}, "agreement": "They agree on its sign, and span 0.61 eV (6% of ωB97M-V's).", "of_which_eV": {"spin–orbit": 0.0}}, "adiabatic_ionisation_energy": {"eV": {"ωB97M-V": 10.09, "PBE0-D3(BJ)": 9.92, "r²SCAN-D4": 9.82, "B2GP-PLYP-D3(BJ)": 10.2, "CCSD(T)": 10.29}, "agreement": "They agree on its sign, and span 0.47 eV (5% of ωB97M-V's).", "of_which_eV": {"zero-point": -0.1, "spin–orbit": 0.0}}, "the_ion's_relaxation_from_the_neutral's_structure_in_ωB97M-V_eV": -0.46, "the_orbital_that_is_emptied_in_ωB97M-V": {"percent_on": {"O 2p": 60, "H 1s": 31, "C 2p": 4}, "rms_radius_Å": 1.6, "without_that_electron_it_is_a": "doublet"}}, "attachment": {"notes": ["At the neutral's structure, SiH3(OMe)⁻ isn't bound in these calculations, so no vertical affinity is given.", "No form of SiH3(OMe)⁻ was found that holds its electron and lies less than 1 eV above SiH3(OMe), in ωB97X-D3(BJ) and without zero-point energy."]}, "breaking": {"a_threshold_is": "The least energy that an electron has to bring, for two parts at rest in their lowest forms. An ion can appear later than that, since no barrier or rate of breaking is calculated, and attachment happens only at the molecule's resonances, which aren't calculated either. A negative threshold means that the step gives out energy. To break a bond into neutrals or an ion pair, an electron usually has to excite the molecule first, which can take several eV more than the energy given. Only the breaks that are listed were calculated, and another, such as one within a ligand or the loss of H2 or HX, may need less.", "breaks": [{"parts": [{"species": "SiH2(OMe)", "name": "dihydrido(methoxo)silicon", "spins": {"SiH2(OMe)": "doublet", "SiH2(OMe)⁺": "singlet", "SiH2(OMe)⁻": "singlet"}, "in_ωB97M-V_eV": {"adiabatic ionisation energy": 6.89, "adiabatic electron affinity": 1.38}}, {"species": "H", "name": "hydrogen atom", "spins": {"H": "doublet", "H⁺": "singlet", "H⁻": "singlet"}, "in_ωB97M-V_eV": {"adiabatic ionisation energy": 13.45, "adiabatic electron affinity": 0.76}}], "thresholds": [{"bond dissociation energy at 0 K": "SiH3(OMe) → SiH2(OMe) + H", "eV": {"ωB97M-V": 3.94, "PBE0-D3(BJ)": 3.71, "r²SCAN-D4": 3.72, "B2GP-PLYP-D3(BJ)": 3.84, "CCSD(T)": 3.94}, "agreement": "They agree on its sign, and span 0.23 eV (6% of ωB97M-V's).", "of_which_eV": {"zero-point": -0.27, "spin–orbit": 0.0}}, {"dissociative ionisation": "e⁻ + SiH3(OMe) → SiH2(OMe)⁺ + H + 2 e⁻", "eV": {"ωB97M-V": 10.84, "PBE0-D3(BJ)": 10.83, "r²SCAN-D4": 10.89, "B2GP-PLYP-D3(BJ)": 10.77, "CCSD(T)": 10.92}, "agreement": "They agree on its sign, and span 0.15 eV (1% of ωB97M-V's).", "of_which_eV": {"zero-point": -0.23, "spin–orbit": 0.0}, "dissociation_energy_of_SiH3(OMe)⁺_into_these_in_ωB97M-V_eV": 0.75}, {"dissociative ionisation": "e⁻ + SiH3(OMe) → SiH2(OMe) + H⁺ + 2 e⁻", "eV": {"ωB97M-V": 17.39, "PBE0-D3(BJ)": 17.35, "r²SCAN-D4": 17.33, "B2GP-PLYP-D3(BJ)": 17.42, "CCSD(T)": 17.54}, "agreement": "They agree on its sign, and span 0.21 eV (1% of ωB97M-V's).", "of_which_eV": {"zero-point": -0.27, "spin–orbit": 0.0}, "dissociation_energy_of_SiH3(OMe)⁺_into_these_in_ωB97M-V_eV": 7.3}, {"dissociative attachment": "e⁻ + SiH3(OMe) → SiH2(OMe)⁻ + H", "eV": {"ωB97M-V": 2.56, "PBE0-D3(BJ)": 2.5, "r²SCAN-D4": 2.56, "B2GP-PLYP-D3(BJ)": 2.67, "CCSD(T)": 2.63}, "agreement": "They agree on its sign, and span 0.17 eV (7% of ωB97M-V's).", "of_which_eV": {"zero-point": -0.32, "spin–orbit": 0.0}}, {"dissociative attachment": "e⁻ + SiH3(OMe) → SiH2(OMe) + H⁻", "eV": {"ωB97M-V": 3.18, "PBE0-D3(BJ)": 3.13, "r²SCAN-D4": 3.04, "B2GP-PLYP-D3(BJ)": 3.33, "CCSD(T)": 3.22}, "agreement": "They agree on its sign, and span 0.29 eV (9% of ωB97M-V's).", "of_which_eV": {"zero-point": -0.27, "spin–orbit": 0.0}}, {"ion pair": "e⁻ + SiH3(OMe) → SiH2(OMe)⁺ + H⁻ + e⁻", "eV": {"ωB97M-V": 10.07, "PBE0-D3(BJ)": 10.25, "r²SCAN-D4": 10.22, "B2GP-PLYP-D3(BJ)": 10.26, "CCSD(T)": 10.2}, "agreement": "They agree on its sign, and span 0.19 eV (2% of ωB97M-V's).", "of_which_eV": {"zero-point": -0.23, "spin–orbit": 0.0}}]}, {"parts": [{"species": "SiH3", "name": "silyl radical", "spins": {"SiH3": "doublet", "SiH3⁺": "singlet", "SiH3⁻": "singlet"}, "in_ωB97M-V_eV": {"adiabatic ionisation energy": 7.97, "adiabatic electron affinity": 1.45}}, {"species": "OCH3", "name": "methoxy radical", "spins": {"OCH3": "doublet", "OCH3⁺": "singlet", "OCH3⁻": "singlet"}, "in_ωB97M-V_eV": {"adiabatic ionisation energy, to OCH3⁺ (rearranged)": 7.17, "adiabatic electron affinity": 1.46}, "notes": ["OCH3⁺ has 1 stretched or broken C–H bond (1.89 Å) and 1 new O–H contact at a bonding distance (0.98 Å).", "In the search's def2-SVP, the lowest form with the neutral's bonds is a triplet 3.5 eV higher, which may not be a minimum."]}], "thresholds": [{"bond dissociation energy at 0 K": "SiH3(OMe) → SiH3 + OCH3", "eV": {"ωB97M-V": 4.68, "PBE0-D3(BJ)": 4.4, "r²SCAN-D4": 4.34, "B2GP-PLYP-D3(BJ)": 4.69, "CCSD(T)": 4.73}, "agreement": "They agree on its sign, and span 0.39 eV (8% of ωB97M-V's).", "of_which_eV": {"zero-point": -0.26, "spin–orbit": 0.0}}, {"dissociative ionisation": "e⁻ + SiH3(OMe) → SiH3⁺ + OCH3 + 2 e⁻", "eV": {"ωB97M-V": 12.66, "PBE0-D3(BJ)": 12.62, "r²SCAN-D4": 12.68, "B2GP-PLYP-D3(BJ)": 12.71, "CCSD(T)": 12.83}, "agreement": "They agree on its sign, and span 0.21 eV (2% of ωB97M-V's).", "of_which_eV": {"zero-point": -0.23, "spin–orbit": 0.0}, "dissociation_energy_of_SiH3(OMe)⁺_into_these_in_ωB97M-V_eV": 2.57}, {"dissociative ionisation": "e⁻ + SiH3(OMe) → SiH3 + OCH3⁺ (rearranged) + 2 e⁻", "eV": {"ωB97M-V": 11.86, "PBE0-D3(BJ)": 11.76, "r²SCAN-D4": 11.78, "B2GP-PLYP-D3(BJ)": 11.87, "CCSD(T)": 11.87}, "agreement": "They agree on its sign, and span 0.11 eV (1% of ωB97M-V's).", "of_which_eV": {"zero-point": -0.15, "spin–orbit": 0.0}, "dissociation_energy_of_SiH3(OMe)⁺_into_these_in_ωB97M-V_eV": 1.77}, {"dissociative attachment": "e⁻ + SiH3(OMe) → SiH3⁻ + OCH3", "eV": {"ωB97M-V": 3.24, "PBE0-D3(BJ)": 3.08, "r²SCAN-D4": 3.07, "B2GP-PLYP-D3(BJ)": 3.45, "CCSD(T)": 3.36}, "agreement": "They agree on its sign, and span 0.38 eV (12% of ωB97M-V's).", "of_which_eV": {"zero-point": -0.31, "spin–orbit": 0.0}}, {"dissociative attachment": "e⁻ + SiH3(OMe) → SiH3 + OCH3⁻", "eV": {"ωB97M-V": 3.22, "PBE0-D3(BJ)": 3.02, "r²SCAN-D4": 2.95, "B2GP-PLYP-D3(BJ)": 3.19, "CCSD(T)": 3.19}, "agreement": "They agree on its sign, and span 0.27 eV (8% of ωB97M-V's).", "of_which_eV": {"zero-point": -0.29, "spin–orbit": 0.0}}, {"ion pair": "e⁻ + SiH3(OMe) → SiH3⁻ + OCH3⁺ (rearranged) + e⁻", "eV": {"ωB97M-V": 10.41, "PBE0-D3(BJ)": 10.45, "r²SCAN-D4": 10.51, "B2GP-PLYP-D3(BJ)": 10.62, "CCSD(T)": 10.5}, "agreement": "They agree on its sign, and span 0.21 eV (2% of ωB97M-V's).", "of_which_eV": {"zero-point": -0.2, "spin–orbit": 0.0}}]}], "notes": ["In ωB97M-V the lowest dissociative ionisation here is e⁻ + SiH3(OMe) → SiH2(OMe)⁺ + H + 2 e⁻, at 10.84 eV. It's the lowest in the other methods too.", "In ωB97M-V the lowest dissociative attachment here is e⁻ + SiH3(OMe) → SiH2(OMe)⁻ + H, at 2.56 eV. It's the lowest in the other methods too."]}, "structures": [{"species": "SiH3(OMe)", "spin": "singlet", "in_ωB97X-D3(BJ)": {"parts": [{"part": "Si", "count": 1, "Hirshfeld_charge_e": 0.38}, {"part": "H", "count": 2, "distances_Å": {"Si–H": 1.488}, "Hirshfeld_charge_e": -0.08}, {"part": "H", "count": 1, "distances_Å": {"Si–H": 1.478}, "Hirshfeld_charge_e": -0.07}, {"part": "OMe", "count": 1, "distances_Å": {"Si–O": 1.645}, "Hirshfeld_charge_e": -0.15}], "angles_degrees": {"H–Si–H": [108, 110], "H–Si–O": [107, 111]}, "zero_point_energy_eV": 1.843, "atoms_Å": "Si 0.000 0.000 0.000; H -0.523 1.387 -0.129; H 0.542 -0.158 1.376; H 1.060 -0.244 -1.001; C -2.365 -1.143 0.499; O -1.188 -1.100 -0.288; H -2.131 -1.345 1.552; H -2.998 -1.948 0.121; H -2.920 -0.199 0.436"}}, {"species": "SiH3(OMe)⁺", "spin": "doublet", "⟨S²⟩_in_ωB97M-V": 0.75, "starts_relaxed": {"by the learned potential": 20, "by DFT": 2}, "in_ωB97X-D3(BJ)": {"parts": [{"part": "Si", "count": 1, "Hirshfeld_charge_e": 0.56, "Hirshfeld_spin": 0.03}, {"part": "H", "count": 2, "distances_Å": {"Si–H": 1.474}, "Hirshfeld_charge_e": 0.0, "Hirshfeld_spin": 0.04}, {"part": "H", "count": 1, "distances_Å": {"Si–H": 1.47}, "Hirshfeld_charge_e": -0.02, "Hirshfeld_spin": 0.0}, {"part": "OMe", "count": 1, "distances_Å": {"Si–O": 1.786}, "Hirshfeld_charge_e": 0.47, "Hirshfeld_spin": 0.9}], "angles_degrees": {"H–Si–H": [116, 117], "H–Si–O": [99, 100, 105]}, "zero_point_energy_eV": 1.739, "atoms_Å": "Si 0.000 0.000 0.000; H -1.409 0.055 -0.429; H 0.333 -0.996 1.028; H 0.690 1.298 0.081; C 1.379 -1.816 -1.704; O 0.720 -0.628 -1.509; H 1.459 -2.440 -0.815; H 2.363 -1.554 -2.151; H 0.884 -2.315 -2.563"}}], "run_times": ["ωB97X-D3(BJ) relaxations of a neutral species, with its vibrations, and its single points in four functionals and with spin–orbit coupling, and its ions at that structure, its Hartree–Fock orbitals and its dipole in small fields, in PySCF, 5 runs (1 to 9 atoms): 6 to 294 s each on 4 vCPUs (AMD EPYC, Intel Xeon).", "CCSD(T) in a quadruple-zeta basis, in PySCF, 14 runs (1 to 9 atoms): 4 to 170 s each on 4 vCPUs (AMD EPYC, Intel Xeon).", "search over the ions' shapes, conformers and spins, with the learned potential OrbMol-v2, 4 runs (4 to 9 atoms): 14 to 36 s each on 4 vCPUs (AMD EPYC, Intel Xeon).", "ωB97X-D3(BJ) relaxations of a cation, with its vibrations, and its single points in four functionals and with spin–orbit coupling, in PySCF, 5 runs (1 to 9 atoms): 4 to 244 s each on 4 vCPUs (AMD EPYC, Intel Xeon).", "ωB97X-D3(BJ) relaxations of an anion, in PySCF (9 atoms): 145 s on 4 vCPUs (AMD EPYC).", "ωB97X-D3(BJ) relaxations of an anion, with its vibrations, and its single points in four functionals and with spin–orbit coupling, in PySCF, 4 runs (1 to 8 atoms): 4 to 349 s each on 4 vCPUs (AMD EPYC)."]}